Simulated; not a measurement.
{"material": "amorphous Sb₂₆Se₅₂S₂₂", "nominal_atomic_percent": {"S": 22.0, "Sb": 26.0, "Se": 52.0}, "how_its_cells_were_made": "A learned potential (a NEP) cooled 6 melts of about 100 atoms (starting temperature 1200 K) at 0.7 K/ps, under 0.3 GPa, and another, PET-MAD, annealed them. VASP, in r²SCAN+rVV10 without spin, then relaxed each glass's atoms and volume at 0 K. The melts were cooled under a load, which was chosen to bring six trial glasses near their measured densities. So fast a quench leaves more disorder than a real glass has, and the composition may really crystallise or unmix.", "cells": 6, "density": {"method": "The volume that VASP's r²SCAN+rVV10 gave after the learned potential's quench.", "known_error": "It was about 4% under the measured density in 32 chalcogenide glasses and films.", "g_per_cm3": 4.47}, "thermal_conductivity": {"method": "Calculated by the harmonic theory of Allen and Feldman, in r²SCAN+rVV10 without spin, by our plane-wave PAW DFT code. That relaxed each cell's atoms again at its volume, to 0.003 eV/Å, and found its force constants by perturbation theory, at 300 eV and Γ. They were interpolated to 4×4×4 wavevectors, with the long-ranged forces of the Born charges. Those forces are left out in cells 1, 2, 4, 5 and 6, where the filled and empty levels at that k-point, which may be a defect's, lie within 0.5 eV, and the levels there are smeared by 0.05 eV. A mode's diffusivity sums its couplings to the others by the heat flux, and we gave that sum's delta function a Gaussian's standard deviation of 0.37 to 0.39 meV, which is four spacings of the lower half of the modes. The modes have Bose–Einstein statistics, and the structure is frozen at every temperature. Anharmonicity, the long free paths of sound waves, any electrons' heat and a film's interfaces are left out.", "known_error": "It usually reads low, and it failed its check on changes. For about 35 chalcogenide glasses and films at room temperature, it gave a median of about 0.75 of the measured value, and 0.6 to 1.15 for eight in ten. Most bulk selenides read about 0.7, as did Ge₂Sb₂Te₅, the best-measured film, while one laboratory's films and two Te-rich glasses mostly read high. It followed the changes among bulk Ge–Ga–Se glasses, but among like tellurides it did worse than assuming none. Other temperatures are unchecked, and many such glasses soften or crystallise below 600 K.", "numerical_tests": "In tests on about ten chalcogenide cells, another k-point moved the value at 300 K by up to 4%, and the recommended 500 eV by about 1% at most. Leaving out the Born charges' forces lowered it by 2 to 6%. VASP's force constants, with our own sum, gave 7% more in one cell. Twice the atoms moved GeSe₂'s by −1 ± 3%.", "cautions": ["Some of these results are doubtful; see the notes after them."], "at_300_k_w_per_m_k": 0.145, "its_standard_error_over_the_cells": 0.002, "by_cell_at_300_k_w_per_m_k": {"1": 0.148, "2": 0.144, "3": 0.144, "4": 0.152, "5": 0.145, "6": 0.135}, "thermal_diffusivity_at_300_k_mm2_per_s": 0.109, "by_temperature_w_per_m_k": {"100 K": 0.133, "150 K": 0.14, "200 K": 0.142, "250 K": 0.144, "300 K": 0.145, "400 K": 0.145, "500 K": 0.146, "600 K": 0.146}, "notes_on_the_results": {"cautions": ["In cell 1, some interpolated modes away from Γ are imaginary, and are left out."]}}, "minimum_thermal_conductivity": {"method": "Cahill and Pohl's formula, for comparison, with the speeds of sound from Voigt's averages of VASP's r²SCAN+rVV10 elastic constants. For those a learned potential proposed how the ions follow a strain.", "known_error": "It reads high. For about 35 chalcogenides, the value at 300 K was a median 1.3 times the measured one, and 1.1 to 2.1 for eight in ten. Such cells' Young's moduli average about 14% under the measured ones, so the speeds are probably a little low.", "longitudinal_and_transverse_speeds_km_per_s": [2.24, 1.21], "at_300_k_w_per_m_k": 0.27, "at_high_temperature_w_per_m_k": 0.27}, "thermodynamics": {"method": "Our harmonic sums over the same r²SCAN+rVV10 modes of our DFT code, at constant volume.", "known_error": "They weren't checked against measurements. They leave out anharmonicity, expansion, the glass transition and the configurational entropy.", "heat_capacity_j_per_g_k": {"100 K": 0.221, "150 K": 0.26, "200 K": 0.279, "250 K": 0.29, "300 K": 0.296, "400 K": 0.303, "500 K": 0.306, "600 K": 0.308}, "vibrational_entropy_at_300_k_j_per_k_and_mole_of_atoms": 42.3, "zero_point_energy_mev_per_atom": 26.3}, "vibrations": {"method": "Our sums over the same harmonic r²SCAN+rVV10 modes and Allen–Feldman diffusivities of our DFT code, with the cells pooled. A participation ratio is 1 where all atoms share a mode's energy equally.", "known_error": "They weren't checked against measurements. In four cells of various glasses, VASP's wavenumbers agreed within about 5 cm⁻¹ (root mean square). So small a cell describes the lowest band poorly, and overstates a localised mode's participation ratio.", "columns": ["per cent of the modes", "their mean diffusivity in mm²/s", "per cent of the conductivity at 300 K", "their mean participation ratio at Γ", "per cent of the infrared intensity at Γ, by the Born charges of cell 3"], "by_wavenumber_per_cm": {"0 to 50": [18.4, 0.291, 51.5, 0.45, 2.4], "50 to 100": [26.3, 0.133, 33.5, 0.4, 10.2], "100 to 150": [15.5, 0.057, 8.4, 0.22, 15.3], "150 to 200": [12.5, 0.03, 3.4, 0.11, 22.0], "200 to 250": [11.1, 0.017, 1.7, 0.09, 12.6], "250 to 300": [8.2, 0.017, 1.2, 0.06, 27.8], "300 to 350": [5.2, 0.008, 0.3, 0.03, 7.3], "350 to 400": [1.9, 0.0, 0.0, 0.02, 1.1], "400 to 450": [0.4, 0.0, 0.0, 0.02, 1.2], "450 to 500": [0.2, 0.0, 0.0, 0.02, 0.1], "500 to 550": [0.1, 0.0, 0.0, 0.02, 0.0], "550 to 600": [0.1, 0.0, 0.0, 0.02, 0.0], "600 to 650": [0.1, 0.0, 0.0, 0.02, 0.0]}}, "run_times": ["r²SCAN+rVV10 relaxation, perturbation theory and Allen–Feldman sums in our DFT code, 5 runs (100 atoms): 740 to 920 s each on 16 vCPUs (AMD EPYC).", "r²SCAN+rVV10 relaxation, perturbation theory with a field and Allen–Feldman sums in our DFT code (100 atoms): 1,007 s on 16 vCPUs (AMD EPYC)."]}